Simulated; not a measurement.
{"formula": "EuPd2Sb2", "space_group": "P4/nmm", "property": "surface energy and work function", "of": {"face": "(0 0 1)", "terminations": ["Pd, with 2 Sb at 1.38 Å beneath it as cut", "Eu, with Sb at 1.21 Å beneath it as cut"]}, "method": {"name": "r²SCAN on a slab", "program": "dft", "known_error": "In our r²SCAN tests on four faces of Fe and Ni, work functions were 0.25 to 1.0 eV too low, and Fe's mean surface energy matched measurement; other magnets' are untested."}, "notes": ["The slab was started in the crystal's magnetic order, and no other was tried at the face.", "The surface stress is rough: in our test on one face of a metal, it went from 0.8 to 1.9 N/m with the mesh and the thickness.", "The moments are sizes, for each element's outermost atoms, however deep those lie. Each is within a sphere whose radius is about 0.4 of its atom's shortest bond, so a change in that bond at the face changes the value by that alone.", "The cut breaks 18.7 Eu–Pd (3.56 Å), 18.7 Eu–Sb (3.62 Å) and 4.7 Pd–Sb (2.61 Å) bonds per nm², for the two new faces together.", "The slab's two sides differ, so its energy and stress are their means, and any pair of numbers is in the order of the terminations.", "The slab is bare and stoichiometric. A learned potential (PET-OMat) chose its cut and starting positions, from which r²SCAN relaxed it, with its middle held. A reconstruction may have been missed, and no other thickness was tried.", "The values leave out spin–orbit coupling.", "The remaining notes are on the crystal's structure and ground state.", "r²SCAN can make the volume of a compound of divalent Eu 5% too small.", "r²SCAN puts europium's filled 4f states too high, which often closes a gap.", "r²SCAN can choose the wrong magnetic order in a metal."], "caution": "The crystal's structure or ground state is in some doubt; see the notes after the results.", "structure": {"origin_choice": 2, "cell": {"a": 4.627, "c": 10.717}, "sites": [["Eu", "2c", 0.25, 0.25, 0.2408], ["Pd", "2a", 0.75, 0.25, 0], ["Pd", "2c", 0.25, 0.25, 0.6288], ["Sb", "2b", 0.75, 0.25, 0.5], ["Sb", "2c", 0.25, 0.25, 0.872]], "relaxed_in": "r²SCAN", "starting_structure": "a calculated one from the Materials Project", "slab": {"atoms": 20, "thickness_A": 10.7, "surface_cell": {"a": 6.54, "b": 6.54, "gamma": 90.0}}}, "values": {"mean_surface_energy_J_per_m2": 0.92, "work_function_eV": [4.34, 2.16], "mean_tensile_surface_stress_averaged_over_directions_N_per_m": -0.2, "outer_atoms_move_out_from_slab_middle_A": [{"Pd": -0.14}, {"Eu": -0.45}], "moment_within_spheres_of_topmost_atoms_μB": [{"Eu": 6.84}, {"Eu": 6.85}], "their_moment_within_spheres_in_the_crystal_μB": [{"Eu": 6.85}, {"Eu": 6.85}]}, "ground_state": {"method": "r²SCAN", "program": "dft", "energy_above_hull_meV_per_atom": 0, "magnetic_order": "antiferromagnetic"}, "notes_on_the_results": {"notes": ["The remaining notes are on the crystal's structure and ground state.", "Learned potentials relaxed some other structures of this formula and put them higher, and DFT didn't calculate them, so one may still be lower.", "Spin–orbit coupling takes the ground state's density of states at the Fermi level from 0.54 to 0.77 per eV per atom. So large a change may come from a sharp peak, and is then unreliable."]}, "run_times": {"this_property": ["The learned potential PET-OMat, first guess at the structure, which DFT may not use (20 atoms): 12 s on 4 vCPUs (AMD EPYC).", "The learned potential PET-OMat, screening and relaxations of candidate slabs, 4 runs (at most 96 atoms): from 62 s (1 face) to 4.7 min (8 faces) on 16 vCPUs (AMD EPYC), summing to 9.0 min.", "r²SCAN relaxation in a fixed cell, 4 runs (spin-polarised, cell with vacuum): from 86 s (20 atoms, 36 k-points, 4 steps) to 7.9 min (60 atoms, 12 k-points, 6 steps) on 16 vCPUs, summing to 22 min.", "r²SCAN single point, 7 runs (spin-polarised): from 2.2 min (20 atoms, 567 k-points) to 7.4 min (60 atoms, 30 k-points, cell with vacuum) on 16 vCPUs (Intel Xeon), summing to 33 min.", "Together these used 17 vCPU-hours.", "These runs were for 4 cuts of its faces together."]}}